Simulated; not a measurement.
{"formula": "SnGeS3", "space_group": "P2_1/c", "property": "phonon spectrum", "method": {"name": "harmonic phonons by finite displacements in r²SCAN+rVV10", "program": "The DFT code for the forces and phonopy 4.13 for the interpolation, with our own scripts for the force constants and sums", "known_error": "In our tests of r²SCAN on insulators without moments, the highest optical frequency at Γ, without any longitudinal shift, was typically 1.3% from the measured one (91 crystals) and the entropy at 298 K 1.2% (62), with nine in ten within about 6 and 4%, but one soft polar mode was 30% too low."}, "notes": ["The force constants are from frozen waves at 8 distinct wavevectors, on a superlattice that is at least 13 Å across.", "The LO–TO splitting is from Born charges and ε∞ found by perturbation theory with r²SCAN.", "The optical frequencies at Γ are without the shift of the longitudinal modes.", "The sums over the modes are given whether or not the crystal survives to each temperature, and leave out anharmonicity and thermal expansion.", "An instability between the calculated wavevectors could be missed, as could a weak one to a uniform strain.", "The Debye temperature is that of a Debye spectrum with the same mean frequency, and can lie far from the usual one, which rests on the sound waves.", "The dispersion's lines are in the reciprocal axes of the conventional cell, and run from Γ up to the wave that doubles the primitive cell. A point with * is interpolated, which is least sure for the lowest branches, and can make a real mode imaginary. At ζ = 0 the longitudinal modes have their shift for that direction.", "Wavevectors q are in the reciprocal axes of the conventional cell.", "The values leave out spin–orbit coupling.", "The remaining notes are on the crystal's structure and ground state.", "The gap in r²SCAN+rVV10 is typically 20 to 30% too narrow, by our tests."], "caution": "The crystal's structure or ground state is in some doubt; see the notes after the results.", "structure": {"cell": {"a": 7.312, "b": 10.14, "c": 6.849, "beta": 105.2}, "sites": [["Sn", "4e", 0.1234, 0.0802, 0.2743], ["Ge", "4e", 0.3177, 0.7093, 0.4966], ["S", "4e", 0.0529, 0.6769, 0.9196], ["S", "4e", 0.2225, 0.5054, 0.415], ["S", "4e", 0.4907, 0.2159, 0.6873]], "relaxed_in": "r²SCAN+rVV10", "starting_structure": "a measured one from the Crystallography Open Database"}, "values": {"has_imaginary_modes": false, "highest_frequency_cm-1": 441, "optical_frequencies_at_gamma_cm-1": [33, 42, 50, 54, 61, 62, 63, 68, 71, 74, 75, 81, 83, 88, 107, 108, 108, 112, 130, 132, 134, 135, 142, 147, 153, 153, 162, 162, 179, 186, 189, 193, 195, 221, 222, 229, 231, 255, 258, 258, 259, 341, 342, 350, 351, 358, 363, 366, 370, 381, 384, 391, 401, 402, 413, 417, 423], "highest_longitudinal_frequency_at_gamma_cm-1": 438, "frequencies_at_zone_boundary_cm-1": {"q = (1/2, 1/2, 0)": [29, 29, 42, 42, 49, 49, 60, 60, 65, 65, 73, 73, 83, 83, 89, 89, 98, 98, 114, 114, 127, 127, 128, 128, 141, 141, 149, 149, 161, 161, 173, 173, 190, 190, 204, 204, 211, 211, 230, 230, 253, 253, 267, 267, 342, 342, 351, 351, 361, 361, 370, 370, 384, 384, 392, 392, 405, 405, 434, 434], "q = (0, 1/2, 0)": [29, 29, 34, 34, 49, 49, 57, 57, 62, 62, 73, 73, 84, 84, 88, 88, 102, 102, 113, 113, 125, 125, 132, 132, 138, 138, 151, 151, 161, 161, 175, 175, 191, 191, 207, 207, 219, 219, 229, 229, 256, 256, 259, 259, 341, 341, 351, 351, 361, 361, 368, 368, 388, 388, 401, 401, 410, 410, 421, 421], "q = (1/2, 0, 0)": [30, 36, 37, 40, 44, 47, 48, 51, 60, 68, 69, 69, 73, 76, 81, 89, 91, 103, 108, 108, 113, 126, 128, 136, 139, 141, 149, 155, 156, 158, 162, 176, 187, 191, 193, 195, 218, 221, 231, 232, 253, 256, 261, 272, 341, 342, 350, 351, 359, 362, 369, 370, 382, 383, 386, 398, 405, 412, 425, 441], "q = (0, 0, 1/2)": [34, 34, 41, 41, 52, 52, 55, 55, 64, 64, 73, 73, 84, 84, 91, 91, 101, 101, 119, 119, 127, 127, 130, 130, 134, 134, 143, 143, 158, 158, 180, 180, 188, 188, 204, 204, 215, 215, 222, 222, 258, 258, 262, 262, 342, 342, 347, 347, 373, 373, 380, 380, 391, 391, 395, 395, 401, 401, 405, 405], "q = (1/2, 0, 1/2)": [34, 34, 43, 43, 52, 52, 57, 57, 60, 60, 73, 73, 84, 84, 87, 87, 103, 103, 119, 119, 127, 127, 134, 134, 134, 134, 141, 141, 160, 160, 181, 181, 187, 187, 205, 205, 214, 214, 222, 222, 253, 253, 262, 262, 342, 342, 344, 344, 372, 372, 380, 380, 389, 389, 395, 395, 403, 403, 407, 407], "q = (0, 1/2, 1/2)": [38, 38, 44, 44, 52, 52, 56, 56, 68, 68, 80, 80, 83, 83, 92, 92, 114, 114, 118, 118, 126, 126, 126, 126, 134, 134, 142, 142, 169, 169, 175, 175, 193, 193, 207, 207, 214, 214, 218, 218, 258, 258, 261, 261, 344, 344, 345, 345, 374, 374, 378, 378, 393, 393, 394, 394, 402, 402, 405, 405], "q = (1/2, 1/2, 1/2)": [42, 42, 43, 43, 50, 50, 55, 55, 68, 68, 77, 77, 86, 86, 88, 88, 117, 117, 119, 119, 125, 125, 127, 127, 136, 136, 141, 141, 170, 170, 173, 173, 194, 194, 204, 204, 215, 215, 216, 216, 254, 254, 261, 261, 343, 343, 344, 344, 373, 373, 378, 378, 390, 390, 395, 395, 403, 403, 408, 408]}, "dispersion_cm-1": {"(ζ, 0, 0)": {"ζ = 0": [0, 0, 0, 33, 42, 50, 54, 62, 62, 63, 68, 71, 74, 76, 81, 83, 89, 107, 108, 109, 112, 130, 132, 134, 139, 142, 147, 153, 154, 162, 162, 179, 186, 193, 193, 195, 221, 221, 229, 231, 255, 258, 259, 273, 341, 342, 350, 351, 359, 363, 366, 370, 381, 384, 391, 401, 402, 413, 423, 438], "ζ = 1/4*": [22, 23, 30, 36, 43, 48, 52, 56, 61, 64, 69, 71, 73, 76, 81, 87, 89, 106, 107, 109, 113, 128, 129, 138, 138, 141, 147, 154, 155, 160, 162, 177, 187, 192, 193, 195, 219, 221, 229, 232, 255, 256, 259, 273, 340, 343, 350, 352, 359, 363, 367, 371, 381, 383, 389, 399, 403, 413, 424, 439], "ζ = 1/2": [30, 36, 37, 40, 44, 47, 48, 51, 60, 68, 69, 69, 73, 76, 81, 89, 91, 103, 108, 108, 113, 126, 128, 136, 139, 141, 149, 155, 156, 158, 162, 176, 187, 191, 193, 195, 218, 221, 231, 232, 253, 256, 261, 272, 341, 342, 350, 351, 359, 362, 369, 370, 382, 383, 386, 398, 405, 412, 425, 441]}, "(0, ζ, 0)": {"ζ = 0": [0, 0, 0, 33, 48, 50, 54, 61, 63, 68, 71, 74, 75, 81, 83, 89, 91, 108, 108, 112, 123, 130, 132, 135, 138, 142, 147, 153, 160, 162, 174, 179, 186, 189, 195, 214, 221, 221, 229, 231, 256, 258, 258, 259, 341, 342, 351, 351, 358, 363, 366, 372, 384, 391, 401, 401, 407, 413, 417, 423], "ζ = 1/4*": [16, 20, 21, 41, 42, 51, 55, 61, 65, 67, 70, 76, 82, 82, 84, 89, 90, 106, 108, 117, 124, 126, 132, 135, 138, 139, 147, 157, 157, 163, 173, 181, 185, 192, 197, 215, 217, 221, 229, 230, 255, 258, 259, 259, 341, 342, 351, 351, 359, 363, 366, 371, 385, 390, 401, 401, 408, 412, 419, 422], "ζ = 1/2": [29, 29, 34, 34, 49, 49, 57, 57, 62, 62, 73, 73, 84, 84, 88, 88, 102, 102, 113, 113, 125, 125, 132, 132, 138, 138, 151, 151, 161, 161, 175, 175, 191, 191, 207, 207, 219, 219, 229, 229, 256, 256, 259, 259, 341, 341, 351, 351, 361, 361, 368, 368, 388, 388, 401, 401, 410, 410, 421, 421]}, "(0, 0, ζ)": {"ζ = 0": [0, 0, 0, 33, 42, 50, 54, 62, 63, 68, 68, 71, 74, 76, 81, 83, 89, 107, 108, 108, 112, 130, 132, 134, 136, 142, 147, 153, 162, 162, 171, 179, 186, 193, 195, 196, 221, 225, 229, 231, 255, 258, 259, 267, 341, 350, 351, 356, 363, 366, 370, 372, 381, 384, 391, 401, 402, 413, 418, 423], "ζ = 1/4*": [23, 30, 35, 42, 45, 54, 55, 58, 60, 63, 72, 73, 81, 86, 88, 89, 97, 99, 103, 106, 121, 129, 131, 133, 138, 138, 143, 154, 160, 165, 172, 174, 182, 192, 197, 207, 220, 222, 224, 225, 258, 258, 258, 266, 344, 346, 346, 354, 360, 375, 376, 378, 385, 387, 390, 399, 399, 409, 412, 416], "ζ = 1/2": [34, 34, 41, 41, 52, 52, 55, 55, 64, 64, 73, 73, 84, 84, 91, 91, 101, 101, 119, 119, 127, 127, 130, 130, 134, 134, 143, 143, 158, 158, 180, 180, 188, 188, 204, 204, 215, 215, 222, 222, 258, 258, 262, 262, 342, 342, 347, 347, 373, 373, 380, 380, 391, 391, 395, 395, 401, 401, 405, 405]}}, "density_of_states": {"bin_width_cm-1": 25, "percent_of_modes": [1, 8, 10, 9, 7, 10, 6, 6, 7, 2, 7, 0, 0, 6, 5, 9, 6, 1]}, "mean_frequency_cm-1": 199, "mean_frequency_by_element_cm-1": {"Sn": 81, "Ge": 207, "S": 235}, "debye_temperature_of_the_mean_frequency_K": 382, "widest_gap_cm-1": 65, "branch_groups": [{"branches": 40, "range_cm-1": [0, 232], "kinetic_energy_percent": {"S": 51, "Sn": 29, "Ge": 20}}, {"branches": 4, "range_cm-1": [253, 275], "kinetic_energy_percent": {"S": 87}}, {"branches": 16, "range_cm-1": [340, 441], "kinetic_energy_percent": {"S": 76, "Ge": 24}}], "zero_point_energy_meV_per_atom": 37.0, "vibrational_free_energy_meV_per_atom": {"50 K": 36, "100 K": 32, "200 K": 12, "298 K": -18, "600 K": -150, "1000 K": -384}, "vibrational_entropy_J_per_K_mol_atoms": {"50 K": 5.0, "100 K": 12.5, "200 K": 24.6, "298 K": 33.2, "600 K": 49.7, "1000 K": 62.3}, "isochoric_heat_capacity_J_per_K_mol_atoms": {"50 K": 7.7, "100 K": 14.2, "200 K": 20.4, "298 K": 22.6, "600 K": 24.3, "1000 K": 24.7}, "isochoric_specific_heat_at_298_K_J_per_g_K": 0.393, "mean_on_site_force_constant_N_per_m": {"Sn": 66, "Ge": 257, "S": 130}, "rms_displacement_along_one_axis_at_298_K_Å": {"Sn": 0.146, "Ge": 0.108, "S": 0.126}, "rms_displacement_along_one_axis_at_0_K_Å": {"Sn": 0.048, "Ge": 0.043, "S": 0.057}, "rms_displacement_by_axis_at_298_K_Å": {"Sn": {"a": 0.134, "b": 0.167, "c": 0.14}, "Ge": {"a": 0.111, "b": 0.12, "c": 0.09}, "S": {"a": 0.122, "b": 0.141, "c": 0.114}}}, "measured": ["Measured: highest zone-centre phonon 432 cm⁻¹ (single crystal, 4.2 K, unpolarised Raman scattering)."], "ground_state": {"method": "r²SCAN+rVV10", "program": "dft", "energy_above_hull_meV_per_atom": 0, "magnetic_order": "none"}, "notes_on_the_results": {"notes": ["The zone's boundary is listed only where a wave doubles the cell. The softest mode there has 38% of its kinetic energy on S, 33% on Sn and 29% on Ge. S moves furthest.", "The remaining notes are on the crystal's structure and ground state.", "Learned potentials relaxed some other structures of this formula and put them higher, and DFT didn't calculate them, so one may still be lower."]}, "run_times": {"this_property": ["r²SCAN+rVV10 single point, 139 runs: from 13 s (20 atoms, 64 k-points) to 1.7 min (40 atoms, 32 k-points) on 16 vCPUs, summing to 80 min.", "r²SCAN DFPT permittivity and Born charges with their ground state (20 atoms, 32 k-points, further k-points of its own for the field's response): 51 s on 16 vCPUs (AMD EPYC).", "phonopy, phonon spectrum and thermal properties from given force constants (20 atoms): 4 s on 4 vCPUs (AMD EPYC).", "phonopy, phonon density of states from given force constants (20 atoms): 2 s on 4 vCPUs (AMD EPYC).", "phonopy, phonon dispersion from given force constants (20 atoms): 2 s on 4 vCPUs (AMD EPYC).", "Together these used 22 vCPU-hours."]}}